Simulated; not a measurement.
{"formula": "Gd2CuO4", "space_group": "Cmce", "property": "electric field gradients and quadrupole couplings", "method": {"name": "r²SCAN", "program": "dft", "known_error": "In our tests on 74 crystals, none a known magnet or with a U, 83 quadrupole couplings lay typically 10% from the measured ones, but small ones can be far off, and in four salts with nearly degenerate d orbitals Fe's Mössbauer splittings were mostly 1.6 to 3 times too large."}, "notes": ["The gradients are for atoms at rest. Vzz is the tensor's principal value of largest size. A coupling is the size of eQVzz/h, for the isotope's tabulated quadrupole moment Q (Stone, IAEA, INDC(NDS)-0833, 2021). A site's number counts its element's sites in the structure's order.", "Spin–orbit coupling is left out, which can move the gradients at and beside Gd. In our tests it moved some heavy elements' by next to nothing, and Bi's in Bi₂Se₃ by over half.", "The gradient at Gd is less sure than the known error says: in our tests on three metals, Gd's was 0.4 to 1.6 times the measured one.", "The gradients are those of the magnetic state, whose order, uneven filling of the orbitals or slight distortion can give a site a gradient or an asymmetry that the structure's symmetry forbids. Where it makes a site's atoms differ, the largest is given. An NQR line leaves out the hyperfine field of that order, which would split it.", "The remaining notes are on the crystal's structure and ground state.", "r²SCAN can choose the wrong magnetic order, or give one to a crystal that really has none."], "caution": "Some of these results are doubtful; see the notes after them.", "values": {"sites": {"Gd": {"Vzz_1e21_V_per_m2": -6.53, "asymmetry": 0.84, "isotope": "155Gd", "quadrupole_coupling_size_MHz": 201, "highest_NQR_line_MHz": 111}, "Cu": {"Vzz_1e21_V_per_m2": -2.91, "asymmetry": 0.06, "Vzz_axis": "along a", "isotope": "63Cu", "quadrupole_coupling_size_MHz": 15.5, "highest_NQR_line_MHz": 7.74}, "O1": {"Vzz_1e21_V_per_m2": 0.83, "asymmetry": 0.02, "isotope": "17O", "quadrupole_coupling_size_MHz": 0.516, "highest_NQR_line_MHz": 0.155}, "O2": {"Vzz_1e21_V_per_m2": 11.1, "asymmetry": 0.17, "isotope": "17O", "quadrupole_coupling_size_MHz": 6.87, "highest_NQR_line_MHz": 2.05}}}, "structure": {"cell": {"a": 11.949, "b": 5.494, "c": 5.493}, "sites": [["Gd", "8d", 0.3487, 0, 0], ["Cu", "4a", 0, 0, 0], ["O", "8e", 0.25, 0.2428, 0.25], ["O", "8f", 0, 0.2193, 0.7198]], "relaxed_in": "r²SCAN", "starting_structure": "a calculated one from the Open Quantum Materials Database"}, "ground_state": {"method": "r²SCAN", "program": "dft", "energy_above_hull_meV_per_atom": 0, "magnetic_order": "antiferromagnetic"}, "notes_on_the_results": {"notes": ["By Löwdin's projections, Cu's d orbitals hold 9.35 electrons, and dxy + dx²−y² − (dxz + dyz)/2 − dz² is −0.47, with z along the axis of Vzz. These counts move charge from anions to cations, so they compare only between sites with like neighbours, and to about 0.03 electron. A positive imbalance makes Vzz more positive, but uneven p orbitals, which aren't counted, often outweigh it.", "Where the asymmetry is near 1, Vzz's sign and axis say little.", "The remaining notes are on the crystal's structure and ground state.", "Without a U, the gap in r²SCAN of a compound with moments on an open d shell can be several times too narrow."]}, "run_times": {"this_property": ["r²SCAN single point with electric field gradients (14 atoms, 200 k-points, spin-polarised): 68 s on 16 vCPUs (AMD EPYC).", "r²SCAN single point (14 atoms, 200 k-points, spin-polarised): 66 s on 16 vCPUs (AMD EPYC).", "Together these used 36 vCPU-minutes."]}}